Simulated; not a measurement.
{"formula": "PrOs2", "space_group": "P6_3/mmc", "property": "Bader charges", "method": {"name": "r²SCAN, with Bader's analysis of the density", "program": "our DFT code", "known_error": "In our tests on ten compounds of lanthanides with 4f in the core, our DFT code's charge on the lanthanide was 0.03 to 0.08 e higher than VASP's, and no other element's differed by more."}, "notes": ["A Bader charge is not an oxidation state: in a salt it's usually smaller, and in an alloy it also counts how the atoms share the space.", "Our own script averages the atoms' charges, and gives any maximum of the density on a bond between two like atoms of a non-metal or metalloid to those atoms.", "Electrons between the atoms, as in an electride, count as an atom's unless the density has a maximum there.", "The values leave out spin–orbit coupling.", "The remaining notes are on the crystal's structure and ground state.", "Pr is calculated as trivalent, with its 4f electrons held in the core, so their moment and levels are left out. Its PAW file is pslibrary's, regenerated with an added f projector that was set by agreement with VASP.", "The ground state's values with spin–orbit coupling are our DFT code's without it, plus the changes that VASP finds in r²SCAN, since our DFT code can't add it with our PAW files that hold 4f electrons in the core."], "caution": "The crystal's structure or ground state is in some doubt; see the notes after the results.", "values": {"mean_charges_e": {"Pr": 1.47, "Os": -0.74}, "mean_basin_volumes_Å3": {"Pr": 17.6, "Os": 19.7}}, "structure": {"cell": {"a": 5.345, "c": 9.202}, "sites": [["Pr", "4f", "1/3", "2/3", 0.0647], ["Os", "2a", 0, 0, 0], ["Os", "6h", 0.8308, 0.6616, 0.25]], "relaxed_in": "r²SCAN", "starting_structure": "a calculated one from the Materials Project"}, "ground_state": {"method": "r²SCAN", "program": "our DFT code", "energy_above_hull_meV_per_atom": 9, "magnetic_order_without_4f_moments": "none"}, "notes_on_the_results": {"notes": ["The remaining notes are on the crystal's structure and ground state.", "Learned potentials relaxed some other structures of this formula and put them higher, and DFT didn't calculate them, so one may still be lower."]}, "run_times": {"this_property": ["Our DFT code, r²SCAN single point with Bader charges (12 atoms, 486 k-points): 55 s on 4 vCPUs (AMD EPYC)."]}}